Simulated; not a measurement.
{"formula": "Ca3V10O25", "space_group": "P1", "property": "magnetic ground state among collinear orders", "method": {"name": "r²SCAN+U (U = 1 eV on V)", "program": "dft", "known_error": "On oxides and halides with a U in our tests, it told rightly whether a magnet has a net moment or is an antiferromagnet in 158 of 184, missed measured ordered moments by 0.3 μB on average, and gave an order to 10 of 11 that really have none. Its competing phases and elements may have used any of our builds. Put on one zero, their energies agreed within 0.13 meV per atom in nine of ten, but about one magnetic run in fifty ended in another state."}, "notes": ["The moments are spins alone, and a site's is that within a sphere whose radius is about 0.4 of its atom's shortest bond.", "A label such as V5 counts that element's sites, in the structure's order.", "A U can give moments to a compound with one d electron that really has none, as it does the metal SrVO₃, and VO₂, whose ions really pair."], "caution": "Some of these results are doubtful; see the notes after them.", "structure": {"cell": {"a": 6.153, "b": 9.06, "c": 17.662, "alpha": 85.18, "beta": 87.86, "gamma": 78.31}, "sites": [["Ca", "1a", 0, 0, 0], ["Ca", "1a", 0.0647, 0.0142, 0.6962], ["Ca", "1a", 0.2379, 1.0208, 0.4987], ["Ca", "1a", 0.6296, -0.0147, 0.3941], ["Ca", "1a", 0.7915, -0.001, 0.203], ["Ca", "1a", 0.5301, 0.0034, 0.8423], ["V", "1a", 0.0689, 0.3481, 0.9048], ["V", "1a", 0.0729, 0.6636, 0.1253], ["V", "1a", 0.213, 0.3395, 0.3649], ["V", "1a", 0.1996, 0.6598, 0.5897], ["V", "1a", 0.2542, 0.3439, 0.7102], ["V", "1a", 0.2697, 0.6677, 0.9248], ["V", "1a", 0.4, 0.3438, 0.1642], ["V", "1a", 0.4121, 0.6602, 0.3875], ["V", "1a", 0.4563, 0.342, 0.5067], ["V", "1a", 0.4646, 0.6686, 0.7286], ["V", "1a", 0.6025, 0.3434, 0.9649], ["V", "1a", 0.6095, 0.663, 0.1845], ["V", "1a", 0.6635, 0.3508, 0.3026], ["V", "1a", 0.6561, 0.6649, 0.5278], ["V", "1a", 0.7865, 0.3443, 0.7685], ["V", "1a", 0.8005, 0.6665, 0.9839], ["V", "1a", 0.8658, 0.3433, 0.1027], ["V", "1a", 0.8798, 0.6424, 0.3272], ["V", "1a", 0.9892, 0.3589, 0.5661], ["V", "1a", 1.0015, 0.6615, 0.7882], ["O", "1a", 0.0425, 0.1642, 0.5828], ["O", "1a", 0.0803, 0.4056, 0.7989], ["O", "1a", 0.1676, 0.1637, 0.9123], ["O", "1a", 0.112, 0.6474, 1.0195], ["O", "1a", 0.1297, 0.4006, 0.1315], ["O", "1a", 0.1495, 0.6024, 0.3584], ["O", "1a", 0.1129, 0.8469, 0.5839], ["O", "1a", 0.1506, 0.3577, 0.4747], ["O", "1a", 0.1708, 0.6145, 0.6971], ["O", "1a", 0.2569, 0.8537, 0.9163], ["O", "1a", 0.2746, 0.1508, 0.3764], ["O", "1a", 0.2928, 0.3874, 0.602], ["O", "1a", 0.3081, 0.6346, 0.8199], ["O", "1a", 0.3255, 0.1601, 0.7365], ["O", "1a", 0.3333, 0.4078, 0.9346], ["O", "1a", 0.3325, 0.8455, 0.3886], ["O", "1a", 0.3595, 0.3708, 0.2676], ["O", "1a", 0.3425, 0.6094, 0.1545], ["O", "1a", 0.3759, 0.6101, 0.4973], ["O", "1a", 0.4121, 0.8552, 0.7326], ["O", "1a", 0.4554, 0.1613, 0.1697], ["O", "1a", 0.4919, 0.3932, 0.3973], ["O", "1a", 0.5203, 0.4035, 0.737], ["O", "1a", 0.5024, 0.6449, 0.6256], ["O", "1a", 0.5604, 0.6091, 0.9576], ["O", "1a", 0.5377, 0.157, 0.5053], ["O", "1a", 0.5436, 0.8452, 0.1762], ["O", "1a", 0.5602, 0.3688, 0.068], ["O", "1a", 0.5762, 0.6103, 0.2934], ["O", "1a", 0.5972, 0.8532, 0.5157], ["O", "1a", 0.6515, 0.1583, 0.961], ["O", "1a", 0.6938, 0.3946, 0.1932], ["O", "1a", 0.7176, 0.6418, 0.4196], ["O", "1a", 0.7184, 0.3998, 0.5365], ["O", "1a", 0.7474, 0.1624, 0.3092], ["O", "1a", 0.7317, 0.6083, 0.7585], ["O", "1a", 0.7592, 0.3766, 0.8721], ["O", "1a", 0.7384, 0.8511, 0.9639], ["O", "1a", 0.7781, 0.6189, 0.0888], ["O", "1a", 0.8291, 0.8365, 0.3125], ["O", "1a", 0.8046, 0.1574, 0.7795], ["O", "1a", 0.8972, 0.3889, 0.9959], ["O", "1a", 0.9191, 0.6341, 0.2152], ["O", "1a", 0.8999, 0.8468, 0.7808], ["O", "1a", 0.9236, 0.4152, 0.3319], ["O", "1a", 0.9377, 0.1565, 0.1084], ["O", "1a", 0.9456, 0.5868, 0.5622], ["O", "1a", 0.9496, 0.3594, 0.6791], ["O", "1a", 0.9809, 0.6142, 0.8974], ["O", "1a", 1.0214, 0.8523, 0.1174]], "relaxed_in": "r²SCAN+U (U = 1 eV on V)", "starting_structure": "a calculated one from the Materials Project"}, "values": {"magnetic_order": "ferromagnetic", "kind_of_order_is_decided_in_this_method": false, "net_moment_μB_per_formula_unit": 6.0, "magnetisation_T": 0.15, "site_moments_μB": {"V5": 0.66, "V6": 0.59, "V7": 0.16, "V8": 0.64, "V9": 0.64, "V10": 0.16, "V11": 0.17, "V12": 0.61, "V13": 0.69, "V14": 0.67, "V15": 0.17, "V16": 0.24, "V17": 0.65, "V18": 0.34, "V19": 0.35, "V20": 0.67, "V1": 0.64, "V2": 0.2, "V3": 0.68, "V4": 0.67, "O11": -0.07, "O14": -0.07, "O15": -0.07, "O18": -0.07, "O16": -0.08, "O26": -0.08, "O23": -0.06, "O27": -0.09, "O25": -0.09, "O30": -0.07, "O34": -0.09, "O36": -0.05, "O35": -0.07, "O45": -0.04, "O46": -0.07, "O47": -0.05, "O44": -0.07, "O7": -0.07, "O5": -0.07, "O3": -0.07, "O6": -0.1, "O10": -0.07}, "list_of_orders": [{"order": "spins opposed in none of the V20–V6 pairs at 2.98 Å, none of the V12–V18 pairs at 3.04 Å, none of the V19–V5 pairs at 3.05 Å, none of the V12–V17 pairs at 3.41 Å, none of the V1–V5 pairs at 3.58 Å, none of the V16–V20 pairs at 3.63 Å, none of the V1–V17 pairs at 3.67 Å and all of the V14–V9 pairs at 5.99 Å", "energy_meV_per_magnetic_atom": 0.0}, {"order": "parallel spins", "energy_meV_per_magnetic_atom": 0}, {"order": "spins opposed in none of the V20–V6 pairs at 2.98 Å, none of the V12–V18 pairs at 3.04 Å, all of the V19–V5 pairs at 3.05 Å, none of the V12–V17 pairs at 3.41 Å, all of the V1–V5 pairs at 3.58 Å, none of the V16–V20 pairs at 3.63 Å, none of the V1–V17 pairs at 3.67 Å and none of the V14–V9 pairs at 5.99 Å", "energy_meV_per_magnetic_atom": 0.9}]}, "ground_state": {"method": "r²SCAN+U", "program": "dft", "energy_above_hull_meV_per_atom": 56}, "notes_on_the_results": {"notes": ["By their coarse meshes of k-points, the list's energies can be several meV off.", "The crystal's relaxation moved far from the starting structure.", "The magnetic order is undecided, since the lowest states are too close to rank with confidence. One of them has a net moment of 5.0 μB per formula unit, and the values are for another. The pairs that O bridges at over 140° are V–O–V at 3.46 to 3.78 Å (142 to 158°).", "This is the lowest state found from 50 collinear starts. The list's distances and energies, per magnetic atom, are from rougher runs with fewer k-points, on the structure relaxed from parallel spins. In the rougher runs, an opposed order at +3.6 meV per magnetic atom has a gap in r²SCAN+U that is 0.12 eV wider than parallel spins'. The list leaves out further states, from +1.1 up. The atoms that count as magnetic here are 65% of the V.", "The electrons with a U may settle in several states, and this is the lowest that a search found in this cell."]}}